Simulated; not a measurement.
{"formula": "BaNbS4", "space_group": "C2/c", "property": "band gap", "method": {"name": "HSE06, without phonons or spin–orbit coupling", "program": "dft", "known_error": "In our tests HSE06 closed several narrow gaps, of up to 0.3 eV, and an optical one of 0.75 eV. A zero can also be false where the real crystal has a lower symmetry."}, "notes": ["The calculation keeps the crystal's symmetry, so it could miss a gap that needs orbitals or charges to order, or atoms to pair."], "values": {"band_gap_eV": 0.0}, "structure": {"cell": {"a": 7.408, "b": 13.67, "c": 6.002, "beta": 96.2}, "sites": [["Ba", "4e", 0, 0.1314, 0.25], ["Nb", "4e", 0, 0.5379, 0.25], ["S", "8f", 0.0916, 0.2911, 0.6314], ["S", "8f", 0.2297, 0.4502, 0.0897]], "relaxed_in": "r²SCAN+rVV10", "starting_structure": "a calculated one from the Alexandria database"}, "ground_state": {"method": "r²SCAN+rVV10", "program": "dft", "energy_above_hull_meV_per_atom": 129, "band_gap_eV": 0.0, "magnetic_order": "none"}, "notes_on_the_results": {"notes": ["The valence and conduction bands overlap, by at least 0.39 eV."]}, "run_times": {"this_property": ["HSE06 single point with band energies (12 atoms, 48 k-points, bands at 3 k-points): 25 s on 16 vCPUs (AMD EPYC).", "HSE06 single point (12 atoms, 48 k-points): 17 s on 16 vCPUs (AMD EPYC).", "Together these used 11 vCPU-minutes."]}}